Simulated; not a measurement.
{"material": "amorphous Y₁O₁.₂₉N₀.₁₄ on 4H-SiC", "family": "amorphous insulators on GaN and silicon carbide", "design": {"channel": "4H-SiC", "host": "Y", "guest": "Y", "share": 0.1, "nitrogen": 0.1}, "what": "one periodic stack of partly crystallised Y₁O₁.₂₉N₀.₁₄ and 4H-SiC(0001), with two interfaces", "formula": "Y38C120H24N6O60Si120", "method": "Quenched from the melt with the learned potential PET-MAD, and partly relaxed in r²SCAN with the channel's inner planes held. The barriers use this stack's line-up, HSE06 edges for the channel, and dielectric-dependent PBE0 edges for the vibrating glass. The channel is two mirrored halves, whose backs are capped with hydrogen and face each other across a gap.", "check_against_measurements": {"summary": "Barriers for holes were compared with 18 photoemission values from three groups, mostly of simple oxides on GaN. A change of insulator within one group's values was 0.63 eV off, against 1.03 eV for predicting no change, but among the metal oxides alone it was hardly better than predicting no change. Barriers for electrons failed the same check (1.6 eV off, no better than no change), and oxynitrides, the interface's own dipole and the other properties are unchecked.", "properties": {"barrier for holes": {"bar": "missed, with an error in a change of 0.63 eV, where 0.5 was allowed and predicting no change gives 1.03", "least_change_taken_as_resolved": "0.65 eV"}}, "failed": {"barrier for electrons": "an error in a change of 1.63 eV, against a bar of 0.50 and 1.60 for predicting no change"}}, "known_limit": "Against 12 measured cases on GaN and SiC, ten of this method's conduction edges were within about 0.8 eV, as often high as low. MgO's was about 3 eV too low, and that of an oxide of Al and Ti 1.5 eV too high. So a change in the barrier for electrons between insulators was no better than predicting none.", "caveats": ["By our own rule, a cell is partly crystallised if its cations' strongest Bragg peak is over half a perfect crystal's. Glassy ones have 0.15 to 0.4 of it, and some lie between.", "The hybrid's gaps of these glasses can miss those of real films by about 2 eV either way. Silica's is 9.9 eV against a measured 8.9 (Afanas'ev and Stesmans, 2000), and MgO's barriers on GaN are 2.3 eV for holes and 0.1 for electrons, against a measured 1.2 and 2.8 (Supardan and colleagues, 2019)."], "quench_ps": 13.8, "partly_crystallised": true, "strongest_bragg_peak_of_the_cations": 0.542, "barriers_ev": {"electrons": -0.463, "holes": 1.633}, "r2scan_gap_at_one_k_point_ev": 1.259, "largest_force_left_ev_angstrom": 0.079, "structure_from_learned_potential": {"lattice_angstrom": [[9.228, 5.328, 0.0], [-9.228, 5.328, 0.0], [0.0, 0.0, 44.993]], "sites_fractional": [["Si", 0.0011, 0.5103, 0.6119], ["Si", 0.1815, 0.8447, 0.6096], ["Si", 0.0022, 0.9997, 0.6114], ["Si", 0.1653, 0.3361, 0.613], ["Si", 0.3341, 0.6675, 0.6089], ["Si", 0.3334, 0.1726, 0.6086], ["Si", 0.5058, 0.505, 0.6086], ["Si", 0.6713, 0.834, 0.609], ["Si", 0.5063, 0.0011, 0.6076], ["Si", 0.6586, 0.3285, 0.6089], ["Si", 0.8329, 0.6662, 0.6089], ["Si", 0.834, 0.1732, 0.6104], ["C", 0.1698, 0.672, 0.5956], ["C", 0.3414, 0.0086, 0.5946], ["C", 0.1646, 0.1689, 0.5963], ["C", 0.3338, 0.4999, 0.5964], ["C", 0.5027, 0.8325, 0.5949], ["C", 0.4991, 0.3365, 0.5943], ["C", 0.6703, 0.6696, 0.5942], ["C", 0.8365, 0.0043, 0.5966], ["C", 0.6688, 0.1685, 0.5945], ["C", 0.83, 0.4982, 0.596], ["C", 0.0049, 0.8344, 0.5966], ["C", 0.002, 0.3404, 0.5971], ["Si", 0.1667, 0.6672, 0.5536], ["Si", 0.3344, 0.0013, 0.5529], ["Si", 0.1656, 0.1673, 0.5539], ["Si", 0.3326, 0.4992, 0.5538], ["Si", 0.5004, 0.8329, 0.553], ["Si", 0.4997, 0.3338, 0.5528], ["Si", 0.6672, 0.6671, 0.5528], ["Si", 0.8343, 0.0012, 0.5539], ["Si", 0.6675, 0.1673, 0.5529], ["Si", 0.8328, 0.4993, 0.5537], ["Si", 0.0009, 0.8336, 0.5538], ["Si", 0.0007, 0.3348, 0.5544], ["C", 0.1667, 0.5, 0.5392], ["C", 0.3333, 0.8333, 0.5392], ["C", 0.1667, 1.0, 0.5392], ["C", 0.3333, 0.3333, 0.5392], ["C", 0.5, 0.6667, 0.5392], ["C", 0.5, 0.1667, 0.5392], ["C", 0.6667, 0.5, 0.5392], ["C", 0.8333, 0.8333, 0.5392], ["C", 0.6667, 1.0, 0.5392], ["C", 0.8333, 0.3333, 0.5392], ["C", 0.0, 0.6667, 0.5392], ["C", 0.0, 0.1667, 0.5392], ["Si", 0.1667, 0.5, 0.4972], ["Si", 0.3333, 0.8333, 0.4972], ["Si", 0.1667, 1.0, 0.4972], ["Si", 0.3333, 0.3333, 0.4972], ["Si", 0.5, 0.6667, 0.4972], ["Si", 0.5, 0.1667, 0.4972], ["Si", 0.6667, 0.5, 0.4972], ["Si", 0.8333, 0.8333, 0.4972], ["Si", 0.6667, 1.0, 0.4972], ["Si", 0.8333, 0.3333, 0.4972], ["Si", 0.0, 0.6667, 0.4972], ["Si", 0.0, 0.1667, 0.4972], ["C", 0.1667, 0.6667, 0.4831], ["C", 0.3333, 0.0, 0.4831], ["C", 0.1667, 0.1667, 0.4831], ["C", 0.3333, 0.5, 0.4831], ["C", 0.5, 0.8333, 0.4831], ["C", 0.5, 0.3333, 0.4831], ["C", 0.6667, 0.6667, 0.4831], ["C", 0.8333, 0.0, 0.4831], ["C", 0.6667, 0.1667, 0.4831], ["C", 0.8333, 0.5, 0.4831], ["C", 0.0, 0.8333, 0.4831], ["C", 0.0, 0.3333, 0.4831], ["Si", 0.1667, 0.6667, 0.4412], ["Si", 0.3333, 0.0, 0.4412], ["Si", 0.1667, 0.1667, 0.4412], ["Si", 0.3333, 0.5, 0.4412], ["Si", 0.5, 0.8333, 0.4412], ["Si", 0.5, 0.3333, 0.4412], ["Si", 0.6667, 0.6667, 0.4412], ["Si", 0.8333, 0.0, 0.4412], ["Si", 0.6667, 0.1667, 0.4412], ["Si", 0.8333, 0.5, 0.4412], ["Si", 0.0, 0.8333, 0.4412], ["Si", 0.0, 0.3333, 0.4412], ["C", 1.0, 0.5, 0.4273], ["C", 0.1667, 0.8333, 0.4273], ["C", 0.0, 0.0, 0.4273], ["C", 0.1667, 0.3333, 0.4273], ["C", 0.3333, 0.6667, 0.4273], ["C", 0.3333, 0.1667, 0.4273], ["C", 0.5, 0.5, 0.4273], ["C", 0.6667, 0.8333, 0.4273], ["C", 0.5, 1.0, 0.4273], ["C", 0.6667, 0.3333, 0.4273], ["C", 0.8333, 0.6667, 0.4273], ["C", 0.8333, 0.1667, 0.4273], ["Si", 1.0, 0.5, 0.3852], ["Si", 0.1667, 0.8333, 0.3852], ["Si", 0.0, 0.0, 0.3852], ["Si", 0.1667, 0.3333, 0.3852], ["Si", 0.3333, 0.6667, 0.3852], ["Si", 0.3333, 0.1667, 0.3852], ["Si", 0.5, 0.5, 0.3852], ["Si", 0.6667, 0.8333, 0.3852], ["Si", 0.5, 1.0, 0.3852], ["Si", 0.6667, 0.3333, 0.3852], ["Si", 0.8333, 0.6667, 0.3852], ["Si", 0.8333, 0.1667, 0.3852], ["C", 0.1667, 0.6667, 0.3712], ["C", 0.3333, 0.0, 0.3712], ["C", 0.1667, 0.1667, 0.3712], ["C", 0.3333, 0.5, 0.3712], ["C", 0.5, 0.8333, 0.3712], ["C", 0.5, 0.3333, 0.3712], ["C", 0.6667, 0.6667, 0.3712], ["C", 0.8333, 0.0, 0.3712], ["C", 0.6667, 0.1667, 0.3712], ["C", 0.8333, 0.5, 0.3712], ["C", 0.0, 0.8333, 0.3712], ["C", 0.0, 0.3333, 0.3712], ["H", 0.1667, 0.6667, 0.3474], ["H", 0.3333, 0.0, 0.3474], ["H", 0.1667, 0.1667, 0.3474], ["H", 0.3333, 0.5, 0.3474], ["H", 0.5, 0.8333, 0.3474], ["H", 0.5, 0.3333, 0.3474], ["H", 0.6667, 0.6667, 0.3474], ["H", 0.8333, 0.0, 0.3474], ["H", 0.6667, 0.1667, 0.3474], ["H", 0.8333, 0.5, 0.3474], ["H", 0.0, 0.8333, 0.3474], ["H", 0.0, 0.3333, 0.3474], ["Si", 0.9984, 0.5031, 0.9999], ["Si", 0.1682, 0.8386, 0.9994], ["Si", 0.0002, 0.0001, 0.9997], ["Si", 0.1645, 0.3315, 0.0006], ["Si", 0.3336, 0.6668, 0.9986], ["Si", 0.3346, 0.1718, 0.9995], ["Si", 0.4976, 0.4985, 0.0004], ["Si", 0.6672, 0.8346, 0.0024], ["Si", 0.5029, 0.0026, 0.9952], ["Si", 0.6699, 0.3394, 0.9989], ["Si", 0.8348, 0.6693, 0.0], ["Si", 0.8345, 0.1705, 0.0003], ["C", 0.169, 0.6704, 0.0132], ["C", 0.3372, 0.0036, 0.0125], ["C", 0.1656, 0.1659, 0.0145], ["C", 0.3317, 0.5009, 0.0139], ["C", 0.4989, 0.8351, 0.0127], ["C", 0.5006, 0.3352, 0.0144], ["C", 0.6661, 0.6667, 0.0141], ["C", 0.8343, 0.0021, 0.0141], ["C", 0.6659, 0.1673, 0.013], ["C", 0.8348, 0.5045, 0.0148], ["C", 0.0007, 0.8351, 0.0142], ["C", 0.0002, 0.336, 0.0143], ["Si", 0.1672, 0.6674, 0.0554], ["Si", 0.3348, 0.0009, 0.0549], ["Si", 0.1666, 0.1663, 0.0559], ["Si", 0.3328, 0.5001, 0.0558], ["Si", 0.4995, 0.8341, 0.0554], ["Si", 0.5, 0.3332, 0.0558], ["Si", 0.6666, 0.6664, 0.0561], ["Si", 0.8334, 0.0003, 0.0561], ["Si", 0.6657, 0.1664, 0.055], ["Si", 0.8336, 0.5007, 0.0559], ["Si", 0.0006, 0.8336, 0.0558], ["Si", 0.9998, 0.334, 0.0559], ["C", 0.1667, 0.5, 0.0698], ["C", 0.3333, 0.8333, 0.0698], ["C", 0.1667, 1.0, 0.0698], ["C", 0.3333, 0.3333, 0.0698], ["C", 0.5, 0.6667, 0.0698], ["C", 0.5, 0.1667, 0.0698], ["C", 0.6667, 0.5, 0.0698], ["C", 0.8333, 0.8333, 0.0698], ["C", 0.6667, 1.0, 0.0698], ["C", 0.8333, 0.3333, 0.0698], ["C", 0.0, 0.6667, 0.0698], ["C", 0.0, 0.1667, 0.0698], ["Si", 0.1667, 0.5, 0.1119], ["Si", 0.3333, 0.8333, 0.1119], ["Si", 0.1667, 1.0, 0.1119], ["Si", 0.3333, 0.3333, 0.1119], ["Si", 0.5, 0.6667, 0.1119], ["Si", 0.5, 0.1667, 0.1119], ["Si", 0.6667, 0.5, 0.1119], ["Si", 0.8333, 0.8333, 0.1119], ["Si", 0.6667, 1.0, 0.1119], ["Si", 0.8333, 0.3333, 0.1119], ["Si", 0.0, 0.6667, 0.1119], ["Si", 0.0, 0.1667, 0.1119], ["C", 0.1667, 0.6667, 0.1259], ["C", 0.3333, 0.0, 0.1259], ["C", 0.1667, 0.1667, 0.1259], ["C", 0.3333, 0.5, 0.1259], ["C", 0.5, 0.8333, 0.1259], ["C", 0.5, 0.3333, 0.1259], ["C", 0.6667, 0.6667, 0.1259], ["C", 0.8333, 0.0, 0.1259], ["C", 0.6667, 0.1667, 0.1259], ["C", 0.8333, 0.5, 0.1259], ["C", 0.0, 0.8333, 0.1259], ["C", 0.0, 0.3333, 0.1259], ["Si", 0.1667, 0.6667, 0.1679], ["Si", 0.3333, 0.0, 0.1679], ["Si", 0.1667, 0.1667, 0.1679], ["Si", 0.3333, 0.5, 0.1679], ["Si", 0.5, 0.8333, 0.1679], ["Si", 0.5, 0.3333, 0.1679], ["Si", 0.6667, 0.6667, 0.1679], ["Si", 0.8333, 0.0, 0.1679], ["Si", 0.6667, 0.1667, 0.1679], ["Si", 0.8333, 0.5, 0.1679], ["Si", 0.0, 0.8333, 0.1679], ["Si", 0.0, 0.3333, 0.1679], ["C", 1.0, 0.5, 0.1818], ["C", 0.1667, 0.8333, 0.1818], ["C", 0.0, 0.0, 0.1818], ["C", 0.1667, 0.3333, 0.1818], ["C", 0.3333, 0.6667, 0.1818], ["C", 0.3333, 0.1667, 0.1818], ["C", 0.5, 0.5, 0.1818], ["C", 0.6667, 0.8333, 0.1818], ["C", 0.5, 1.0, 0.1818], ["C", 0.6667, 0.3333, 0.1818], ["C", 0.8333, 0.6667, 0.1818], ["C", 0.8333, 0.1667, 0.1818], ["Si", 1.0, 0.5, 0.2238], ["Si", 0.1667, 0.8333, 0.2238], ["Si", 0.0, 0.0, 0.2238], ["Si", 0.1667, 0.3333, 0.2238], ["Si", 0.3333, 0.6667, 0.2238], ["Si", 0.3333, 0.1667, 0.2238], ["Si", 0.5, 0.5, 0.2238], ["Si", 0.6667, 0.8333, 0.2238], ["Si", 0.5, 1.0, 0.2238], ["Si", 0.6667, 0.3333, 0.2238], ["Si", 0.8333, 0.6667, 0.2238], ["Si", 0.8333, 0.1667, 0.2238], ["C", 0.1667, 0.6667, 0.2379], ["C", 0.3333, 0.0, 0.2379], ["C", 0.1667, 0.1667, 0.2379], ["C", 0.3333, 0.5, 0.2379], ["C", 0.5, 0.8333, 0.2379], ["C", 0.5, 0.3333, 0.2379], ["C", 0.6667, 0.6667, 0.2379], ["C", 0.8333, 0.0, 0.2379], ["C", 0.6667, 0.1667, 0.2379], ["C", 0.8333, 0.5, 0.2379], ["C", 0.0, 0.8333, 0.2379], ["C", 0.0, 0.3333, 0.2379], ["H", 0.1667, 0.6667, 0.2616], ["H", 0.3333, 0.0, 0.2616], ["H", 0.1667, 0.1667, 0.2616], ["H", 0.3333, 0.5, 0.2616], ["H", 0.5, 0.8333, 0.2616], ["H", 0.5, 0.3333, 0.2616], ["H", 0.6667, 0.6667, 0.2616], ["H", 0.8333, 0.0, 0.2616], ["H", 0.6667, 0.1667, 0.2616], ["H", 0.8333, 0.5, 0.2616], ["H", 0.0, 0.8333, 0.2616], ["H", 0.0, 0.3333, 0.2616], ["Y", 0.4532, 0.5911, 0.7477], ["O", 0.8263, 0.6652, 0.6456], ["O", 0.8991, 0.651, 0.7962], ["O", 0.2155, 0.8756, 0.6458], ["O", 0.0595, 0.8611, 0.8507], ["Y", 0.6134, 0.0215, 0.7356], ["O", 0.6869, 0.7732, 0.8475], ["O", 0.1647, 0.8491, 0.9631], ["O", 0.2992, 0.3461, 0.853], ["O", 0.4406, 0.0761, 0.7584], ["Y", 0.4511, 0.5895, 0.8634], ["O", 0.1087, 0.8907, 0.7526], ["O", 0.5963, 0.2813, 0.8066], ["O", 0.9656, 0.138, 0.8539], ["Y", 0.2642, 0.8034, 0.744], ["O", 0.4902, 0.5734, 0.9103], ["O", 0.6328, 0.1921, 0.7054], ["O", 0.1562, 0.0915, 0.9103], ["Y", 0.9818, 0.1496, 0.9309], ["O", 0.1855, 0.1399, 0.8006], ["O", 0.6911, 0.7033, 0.7545], ["O", 0.2184, 0.5576, 0.7533], ["Y", 0.338, 0.0343, 0.9314], ["O", 0.3398, 0.6666, 0.9617], ["Y", 0.1818, 0.1128, 0.8609], ["O", 0.8444, 0.1728, 0.9641], ["Y", 0.3605, 0.3622, 0.6739], ["Y", 0.6029, 0.2783, 0.8654], ["Y", 0.8702, 0.9383, 0.739], ["Y", 0.824, 0.6601, 0.8556], ["O", 0.0677, 0.1535, 0.7259], ["Y", 0.5452, 0.8028, 0.9312], ["O", 0.7688, 0.9575, 0.9151], ["Y", 0.0263, 0.7618, 0.6713], ["O", 0.8292, 0.122, 0.7597], ["O", 0.4443, 0.5893, 0.6988], ["Y", 0.2639, 0.8263, 0.8627], ["O", 0.516, 0.9928, 0.644], ["Y", 0.2426, 0.1398, 0.7485], ["O", 0.017, 0.3779, 0.802], ["Y", 0.3167, 0.3596, 0.9297], ["O", 0.5934, 0.4772, 0.8496], ["O", 0.8279, 0.4165, 0.7537], ["Y", 0.6928, 0.1998, 0.9351], ["O", 0.3306, 0.1812, 0.9633], ["Y", 0.9939, 0.8317, 0.9308], ["N", 0.1624, 0.3369, 0.6522], ["Y", 0.8006, 0.3664, 0.6759], ["Y", 0.0726, 0.8764, 0.8017], ["O", 0.8319, 0.6809, 0.9637], ["N", 0.39, 0.0695, 0.8509], ["O", 0.3354, 0.1833, 0.645], ["O", 0.4804, 0.825, 0.885], ["Y", 0.585, 0.3181, 0.7379], ["Y", 0.1539, 0.5918, 0.9312], ["Y", 0.2363, 0.5937, 0.8037], ["Y", 0.5107, 0.8279, 0.6729], ["O", 0.0009, 0.5104, 0.9642], ["O", 0.5213, 0.2675, 0.9105], ["Y", 0.972, 0.1458, 0.6753], ["Y", 0.8868, 0.6473, 0.7411], ["O", 0.334, 0.6686, 0.6456], ["O", 0.6791, 0.0155, 0.8184], ["O", 0.755, 0.2049, 0.8856], ["O", 0.7157, 0.499, 0.7058], ["O", 0.2231, 0.5947, 0.8521], ["O", 0.4237, 0.3714, 0.7611], ["O", 0.4894, 0.8213, 0.7656], ["Y", 0.1609, 0.5315, 0.6776], ["O", 0.0016, 0.9918, 0.6479], ["N", 0.5067, 0.9966, 0.9564], ["O", 0.2574, 0.8141, 0.8037], ["N", 0.6839, 0.3577, 0.9624], ["O", 0.8286, 0.1825, 0.647], ["O", 0.8357, 0.6605, 0.9027], ["Y", 0.9941, 0.3485, 0.7458], ["N", 0.0011, 0.5377, 0.6497], ["Y", 0.0141, 0.3698, 0.8658], ["O", 0.8612, 0.4625, 0.8519], ["Y", 0.4825, 0.0377, 0.8059], ["O", 0.524, 0.5116, 0.645], ["O", 0.3815, 0.2203, 0.7077], ["Y", 0.4333, 0.092, 0.6742], ["O", 0.9739, 0.3402, 0.6992], ["O", 0.992, 0.9952, 0.9636], ["O", 0.4023, 0.8991, 0.7053], ["Y", 0.426, 0.3575, 0.8122], ["Y", 0.6629, 0.509, 0.9332], ["O", 0.1843, 0.8033, 0.9079], ["Y", 0.8299, 0.4276, 0.8038], ["O", 0.1612, 0.3201, 0.9647], ["Y", 0.688, 0.6712, 0.6804], ["O", 0.6725, 0.8217, 0.6454], ["O", 0.0792, 0.666, 0.712], ["O", 0.629, 0.2999, 0.6449], ["N", 0.1155, 0.3847, 0.9089], ["O", 0.7036, 0.9208, 0.7062], ["Y", 0.9484, 0.1375, 0.8055], ["O", 0.438, 0.5819, 0.8059], ["Y", 0.6529, 0.8022, 0.7997], ["Y", 0.716, 0.9856, 0.8685], ["O", 0.4929, 0.4982, 0.9643], ["O", 0.8962, 0.801, 0.7051], ["O", 0.8899, 0.9245, 0.79]]}, "structure_after_r2scan": {"lattice_angstrom": [[9.228, 5.328, 0.0], [-9.228, 5.328, 0.0], [0.0, 0.0, 44.993]], "sites_fractional": [["Si", 0.9985, 0.5058, 0.6116], ["Si", 0.1785, 0.8414, 0.6094], ["Si", 0.0008, 0.9968, 0.6107], ["Si", 0.1639, 0.3321, 0.6124], ["Si", 0.3318, 0.6642, 0.6086], ["Si", 0.3326, 0.1695, 0.6078], ["Si", 0.5038, 0.5018, 0.608], ["Si", 0.6695, 0.831, 0.6087], ["Si", 0.5049, 0.9984, 0.6074], ["Si", 0.6575, 0.3263, 0.6085], ["Si", 0.8309, 0.6633, 0.6084], ["Si", 0.8323, 0.1694, 0.6099], ["C", 0.1677, 0.6691, 0.5957], ["C", 0.3397, 0.0051, 0.5946], ["C", 0.1637, 0.1659, 0.5959], ["C", 0.3325, 0.4976, 0.5961], ["C", 0.5009, 0.8298, 0.5949], ["C", 0.4981, 0.334, 0.594], ["C", 0.6687, 0.6671, 0.5941], ["C", 0.835, 0.0013, 0.5964], ["C", 0.6675, 0.1659, 0.5944], ["C", 0.8288, 0.496, 0.5958], ["C", 0.003, 0.8317, 0.5963], ["C", 0.0006, 0.337, 0.5969], ["Si", 0.1663, 0.6667, 0.5535], ["Si", 0.3344, 0.0008, 0.5529], ["Si", 0.1656, 0.1669, 0.5537], ["Si", 0.3324, 0.4988, 0.5537], ["Si", 0.5001, 0.8323, 0.553], ["Si", 0.4997, 0.3335, 0.5527], ["Si", 0.6669, 0.6666, 0.5527], ["Si", 0.8339, 0.0006, 0.5538], ["Si", 0.6672, 0.1667, 0.5529], ["Si", 0.8325, 0.4988, 0.5536], ["Si", 0.0007, 0.833, 0.5537], ["Si", 0.0004, 0.3343, 0.5542], ["C", 0.1667, 0.5, 0.5392], ["C", 0.3333, 0.8333, 0.5392], ["C", 0.1667, 1.0, 0.5392], ["C", 0.3333, 0.3333, 0.5392], ["C", 0.5, 0.6667, 0.5392], ["C", 0.5, 0.1667, 0.5392], ["C", 0.6667, 0.5, 0.5392], ["C", 0.8333, 0.8333, 0.5392], ["C", 0.6667, 1.0, 0.5392], ["C", 0.8333, 0.3333, 0.5392], ["C", 0.0, 0.6667, 0.5392], ["C", 0.0, 0.1667, 0.5392], ["Si", 0.1667, 0.5, 0.4972], ["Si", 0.3333, 0.8333, 0.4972], ["Si", 0.1667, 1.0, 0.4972], ["Si", 0.3333, 0.3333, 0.4972], ["Si", 0.5, 0.6667, 0.4972], ["Si", 0.5, 0.1667, 0.4972], ["Si", 0.6667, 0.5, 0.4972], ["Si", 0.8333, 0.8333, 0.4972], ["Si", 0.6667, 1.0, 0.4972], ["Si", 0.8333, 0.3333, 0.4972], ["Si", 0.0, 0.6667, 0.4972], ["Si", 0.0, 0.1667, 0.4972], ["C", 0.1667, 0.6667, 0.4831], ["C", 0.3333, 0.0, 0.4831], ["C", 0.1667, 0.1667, 0.4831], ["C", 0.3333, 0.5, 0.4831], ["C", 0.5, 0.8333, 0.4831], ["C", 0.5, 0.3333, 0.4831], ["C", 0.6667, 0.6667, 0.4831], ["C", 0.8333, 0.0, 0.4831], ["C", 0.6667, 0.1667, 0.4831], ["C", 0.8333, 0.5, 0.4831], ["C", 0.0, 0.8333, 0.4831], ["C", 0.0, 0.3333, 0.4831], ["Si", 0.1667, 0.6667, 0.4412], ["Si", 0.3333, 0.0, 0.4412], ["Si", 0.1667, 0.1667, 0.4412], ["Si", 0.3333, 0.5, 0.4412], ["Si", 0.5, 0.8333, 0.4412], ["Si", 0.5, 0.3333, 0.4412], ["Si", 0.6667, 0.6667, 0.4412], ["Si", 0.8333, 0.0, 0.4412], ["Si", 0.6667, 0.1667, 0.4412], ["Si", 0.8333, 0.5, 0.4412], ["Si", 0.0, 0.8333, 0.4412], ["Si", 0.0, 0.3333, 0.4412], ["C", 1.0, 0.5, 0.4273], ["C", 0.1667, 0.8333, 0.4273], ["C", 0.0, 0.0, 0.4273], ["C", 0.1667, 0.3333, 0.4273], ["C", 0.3333, 0.6667, 0.4273], ["C", 0.3333, 0.1667, 0.4273], ["C", 0.5, 0.5, 0.4273], ["C", 0.6667, 0.8333, 0.4273], ["C", 0.5, 1.0, 0.4273], ["C", 0.6667, 0.3333, 0.4273], ["C", 0.8333, 0.6667, 0.4273], ["C", 0.8333, 0.1667, 0.4273], ["Si", 1.0, 0.5, 0.3852], ["Si", 0.1667, 0.8333, 0.3852], ["Si", 0.0, 0.0, 0.3852], ["Si", 0.1667, 0.3333, 0.3852], ["Si", 0.3333, 0.6667, 0.3852], ["Si", 0.3333, 0.1667, 0.3852], ["Si", 0.5, 0.5, 0.3852], ["Si", 0.6667, 0.8333, 0.3852], ["Si", 0.5, 1.0, 0.3852], ["Si", 0.6667, 0.3333, 0.3852], ["Si", 0.8333, 0.6667, 0.3852], ["Si", 0.8333, 0.1667, 0.3852], ["C", 0.1667, 0.6667, 0.3712], ["C", 0.3333, 0.0, 0.3712], ["C", 0.1667, 0.1667, 0.3712], ["C", 0.3333, 0.5, 0.3712], ["C", 0.5, 0.8333, 0.3712], ["C", 0.5, 0.3333, 0.3712], ["C", 0.6667, 0.6667, 0.3712], ["C", 0.8333, 0.0, 0.3712], ["C", 0.6667, 0.1667, 0.3712], ["C", 0.8333, 0.5, 0.3712], ["C", 0.0, 0.8333, 0.3712], ["C", 0.0, 0.3333, 0.3712], ["H", 0.1667, 0.6667, 0.3474], ["H", 0.3333, 0.0, 0.3474], ["H", 0.1667, 0.1667, 0.3474], ["H", 0.3333, 0.5, 0.3474], ["H", 0.5, 0.8333, 0.3474], ["H", 0.5, 0.3333, 0.3474], ["H", 0.6667, 0.6667, 0.3474], ["H", 0.8333, 0.0, 0.3474], ["H", 0.6667, 0.1667, 0.3474], ["H", 0.8333, 0.5, 0.3474], ["H", 0.0, 0.8333, 0.3474], ["H", 0.0, 0.3333, 0.3474], ["Si", 0.9968, 0.5008, 0.9997], ["Si", 0.1662, 0.8357, 0.9995], ["Si", 0.9993, 0.9966, 0.9998], ["Si", 0.1624, 0.3291, 0.0002], ["Si", 0.3301, 0.662, 0.9985], ["Si", 0.3324, 0.169, 0.9993], ["Si", 0.4942, 0.495, 0.0003], ["Si", 0.6667, 0.8331, 0.0082], ["Si", 0.5012, 0.0004, 0.9951], ["Si", 0.6682, 0.3361, 0.9985], ["Si", 0.8333, 0.6665, 0.0001], ["Si", 0.8329, 0.1694, 0.0002], ["C", 0.1676, 0.6681, 0.013], ["C", 0.3356, 0.0015, 0.0123], ["C", 0.1639, 0.1639, 0.0141], ["C", 0.3299, 0.4981, 0.0137], ["C", 0.4976, 0.8321, 0.012], ["C", 0.4992, 0.3329, 0.014], ["C", 0.6642, 0.6642, 0.0139], ["C", 0.834, 0.0011, 0.0141], ["C", 0.6646, 0.1649, 0.0128], ["C", 0.8329, 0.5018, 0.0144], ["C", 0.9988, 0.8321, 0.0142], ["C", 0.9987, 0.3341, 0.014], ["Si", 0.1666, 0.6665, 0.0553], ["Si", 0.3347, 0.0011, 0.0549], ["Si", 0.1665, 0.1658, 0.0558], ["Si", 0.3318, 0.4989, 0.0557], ["Si", 0.4987, 0.8334, 0.0562], ["Si", 0.4995, 0.3326, 0.0556], ["Si", 0.6662, 0.6652, 0.0568], ["Si", 0.8343, 0.001, 0.0568], ["Si", 0.6655, 0.1665, 0.055], ["Si", 0.8336, 0.5003, 0.0558], ["Si", 0.0005, 0.833, 0.0559], ["Si", 0.9995, 0.3339, 0.0558], ["C", 0.1667, 0.5, 0.0698], ["C", 0.3333, 0.8333, 0.0698], ["C", 0.1667, 1.0, 0.0698], ["C", 0.3333, 0.3333, 0.0698], ["C", 0.5, 0.6667, 0.0698], ["C", 0.5, 0.1667, 0.0698], ["C", 0.6667, 0.5, 0.0698], ["C", 0.8333, 0.8333, 0.0698], ["C", 0.6667, 1.0, 0.0698], ["C", 0.8333, 0.3333, 0.0698], ["C", 0.0, 0.6667, 0.0698], ["C", 0.0, 0.1667, 0.0698], ["Si", 0.1667, 0.5, 0.1119], ["Si", 0.3333, 0.8333, 0.1119], ["Si", 0.1667, 1.0, 0.1119], ["Si", 0.3333, 0.3333, 0.1119], ["Si", 0.5, 0.6667, 0.1119], ["Si", 0.5, 0.1667, 0.1119], ["Si", 0.6667, 0.5, 0.1119], ["Si", 0.8333, 0.8333, 0.1119], ["Si", 0.6667, 1.0, 0.1119], ["Si", 0.8333, 0.3333, 0.1119], ["Si", 0.0, 0.6667, 0.1119], ["Si", 0.0, 0.1667, 0.1119], ["C", 0.1667, 0.6667, 0.1259], ["C", 0.3333, 0.0, 0.1259], ["C", 0.1667, 0.1667, 0.1259], ["C", 0.3333, 0.5, 0.1259], ["C", 0.5, 0.8333, 0.1259], ["C", 0.5, 0.3333, 0.1259], ["C", 0.6667, 0.6667, 0.1259], ["C", 0.8333, 0.0, 0.1259], ["C", 0.6667, 0.1667, 0.1259], ["C", 0.8333, 0.5, 0.1259], ["C", 0.0, 0.8333, 0.1259], ["C", 0.0, 0.3333, 0.1259], ["Si", 0.1667, 0.6667, 0.1679], ["Si", 0.3333, 0.0, 0.1679], ["Si", 0.1667, 0.1667, 0.1679], ["Si", 0.3333, 0.5, 0.1679], ["Si", 0.5, 0.8333, 0.1679], ["Si", 0.5, 0.3333, 0.1679], ["Si", 0.6667, 0.6667, 0.1679], ["Si", 0.8333, 0.0, 0.1679], ["Si", 0.6667, 0.1667, 0.1679], ["Si", 0.8333, 0.5, 0.1679], ["Si", 0.0, 0.8333, 0.1679], ["Si", 0.0, 0.3333, 0.1679], ["C", 1.0, 0.5, 0.1818], ["C", 0.1667, 0.8333, 0.1818], ["C", 0.0, 0.0, 0.1818], ["C", 0.1667, 0.3333, 0.1818], ["C", 0.3333, 0.6667, 0.1818], ["C", 0.3333, 0.1667, 0.1818], ["C", 0.5, 0.5, 0.1818], ["C", 0.6667, 0.8333, 0.1818], ["C", 0.5, 1.0, 0.1818], ["C", 0.6667, 0.3333, 0.1818], ["C", 0.8333, 0.6667, 0.1818], ["C", 0.8333, 0.1667, 0.1818], ["Si", 1.0, 0.5, 0.2238], ["Si", 0.1667, 0.8333, 0.2238], ["Si", 0.0, 0.0, 0.2238], ["Si", 0.1667, 0.3333, 0.2238], ["Si", 0.3333, 0.6667, 0.2238], ["Si", 0.3333, 0.1667, 0.2238], ["Si", 0.5, 0.5, 0.2238], ["Si", 0.6667, 0.8333, 0.2238], ["Si", 0.5, 1.0, 0.2238], ["Si", 0.6667, 0.3333, 0.2238], ["Si", 0.8333, 0.6667, 0.2238], ["Si", 0.8333, 0.1667, 0.2238], ["C", 0.1667, 0.6667, 0.2379], ["C", 0.3333, 0.0, 0.2379], ["C", 0.1667, 0.1667, 0.2379], ["C", 0.3333, 0.5, 0.2379], ["C", 0.5, 0.8333, 0.2379], ["C", 0.5, 0.3333, 0.2379], ["C", 0.6667, 0.6667, 0.2379], ["C", 0.8333, 0.0, 0.2379], ["C", 0.6667, 0.1667, 0.2379], ["C", 0.8333, 0.5, 0.2379], ["C", 0.0, 0.8333, 0.2379], ["C", 0.0, 0.3333, 0.2379], ["H", 0.1667, 0.6667, 0.2616], ["H", 0.3333, 0.0, 0.2616], ["H", 0.1667, 0.1667, 0.2616], ["H", 0.3333, 0.5, 0.2616], ["H", 0.5, 0.8333, 0.2616], ["H", 0.5, 0.3333, 0.2616], ["H", 0.6667, 0.6667, 0.2616], ["H", 0.8333, 0.0, 0.2616], ["H", 0.6667, 0.1667, 0.2616], ["H", 0.8333, 0.5, 0.2616], ["H", 0.0, 0.8333, 0.2616], ["H", 0.0, 0.3333, 0.2616], ["Y", 0.4407, 0.574, 0.7473], ["O", 0.8236, 0.6613, 0.6451], ["O", 0.8936, 0.6292, 0.7931], ["O", 0.2085, 0.8691, 0.6459], ["O", 0.0438, 0.8402, 0.8502], ["Y", 0.6007, 0.0051, 0.7356], ["O", 0.6704, 0.7528, 0.8475], ["O", 0.1618, 0.8462, 0.9632], ["O", 0.2829, 0.3248, 0.8523], ["O", 0.4269, 0.0576, 0.7583], ["Y", 0.4356, 0.5666, 0.8625], ["O", 0.0972, 0.8761, 0.7521], ["O", 0.5819, 0.2607, 0.807], ["O", 0.9495, 0.1157, 0.8537], ["Y", 0.2526, 0.7869, 0.7441], ["O", 0.475, 0.5574, 0.9095], ["O", 0.6193, 0.1736, 0.7046], ["O", 0.1438, 0.0713, 0.9103], ["Y", 0.9722, 0.1345, 0.931], ["O", 0.1694, 0.1205, 0.8], ["O", 0.6774, 0.6861, 0.7547], ["O", 0.2051, 0.5374, 0.7534], ["Y", 0.3314, 0.0221, 0.9322], ["O", 0.336, 0.661, 0.9616], ["Y", 0.166, 0.0916, 0.861], ["O", 0.8392, 0.1649, 0.9639], ["Y", 0.3571, 0.3533, 0.6731], ["Y", 0.587, 0.2589, 0.8649], ["Y", 0.857, 0.9185, 0.739], ["Y", 0.8094, 0.6414, 0.8561], ["O", 0.0534, 0.1393, 0.7272], ["Y", 0.5307, 0.7887, 0.9292], ["O", 0.7548, 0.9422, 0.9155], ["Y", 0.0197, 0.7463, 0.6712], ["O", 0.8133, 0.0992, 0.7603], ["O", 0.4359, 0.5771, 0.6986], ["Y", 0.2488, 0.8071, 0.8629], ["O", 0.5126, 0.9881, 0.6439], ["Y", 0.2305, 0.1228, 0.7481], ["O", 0.003, 0.3559, 0.802], ["Y", 0.3104, 0.3438, 0.9299], ["O", 0.5783, 0.4587, 0.8489], ["O", 0.8119, 0.3911, 0.753], ["Y", 0.6872, 0.19, 0.9346], ["O", 0.3265, 0.176, 0.9629], ["Y", 0.9887, 0.8182, 0.9311], ["N", 0.1596, 0.3299, 0.6516], ["Y", 0.7936, 0.3491, 0.6754], ["Y", 0.0589, 0.8564, 0.801], ["O", 0.8232, 0.6738, 0.9638], ["N", 0.3723, 0.0504, 0.8503], ["O", 0.3339, 0.1778, 0.6444], ["O", 0.466, 0.8109, 0.885], ["Y", 0.5721, 0.3009, 0.7366], ["Y", 0.1487, 0.5729, 0.9311], ["Y", 0.2199, 0.5726, 0.8033], ["Y", 0.505, 0.8198, 0.6723], ["O", 0.9974, 0.507, 0.9638], ["O", 0.5092, 0.254, 0.9101], ["Y", 0.967, 0.1353, 0.6748], ["Y", 0.8758, 0.6259, 0.7402], ["O", 0.3282, 0.6619, 0.6454], ["O", 0.6612, 0.9933, 0.8187], ["O", 0.7384, 0.1856, 0.8844], ["O", 0.702, 0.483, 0.7054], ["O", 0.2104, 0.5779, 0.8517], ["O", 0.4117, 0.3534, 0.761], ["O", 0.4778, 0.8032, 0.7651], ["Y", 0.1563, 0.5202, 0.6773], ["O", 0.9995, 0.9885, 0.6472], ["N", 0.5035, 0.9889, 0.9563], ["O", 0.244, 0.7944, 0.8025], ["N", 0.6787, 0.3474, 0.9617], ["O", 0.8265, 0.1758, 0.6467], ["O", 0.8269, 0.6479, 0.9027], ["Y", 0.9831, 0.325, 0.7454], ["N", 0.9962, 0.5277, 0.6497], ["Y", 0.0001, 0.3502, 0.8652], ["O", 0.8476, 0.4463, 0.8512], ["Y", 0.4676, 0.0177, 0.8057], ["O", 0.5188, 0.5061, 0.6445], ["O", 0.3667, 0.2031, 0.7073], ["Y", 0.4176, 0.075, 0.6735], ["O", 0.9694, 0.3274, 0.6992], ["O", 0.9858, 0.9862, 0.9636], ["O", 0.3892, 0.881, 0.7053], ["Y", 0.41, 0.3358, 0.8117], ["Y", 0.6558, 0.4985, 0.9336], ["O", 0.1746, 0.7855, 0.9082], ["Y", 0.8159, 0.4058, 0.8031], ["O", 0.158, 0.3189, 0.9641], ["Y", 0.681, 0.6608, 0.6795], ["O", 0.6688, 0.8167, 0.6452], ["O", 0.0675, 0.6491, 0.7124], ["O", 0.6283, 0.2983, 0.6444], ["N", 0.1009, 0.3639, 0.9078], ["O", 0.6941, 0.9066, 0.7064], ["Y", 0.9354, 0.1157, 0.8053], ["O", 0.4224, 0.562, 0.8058], ["Y", 0.6371, 0.7822, 0.7995], ["Y", 0.7048, 0.9681, 0.868], ["O", 0.4913, 0.496, 0.9641], ["O", 0.8874, 0.7855, 0.7051], ["O", 0.8751, 0.9016, 0.7907]]}, "definitions": "The barrier for holes is the channel's valence edge less the insulator's, and that for electrons is the insulator's conduction edge less the channel's. By our own rule, the glass's valence edge passes over one filled level for every 20 anions, which in oxides usually puts it 0.2 to 0.7 eV under the highest, and with nitrogen can put it further. Its conduction edge passes over up to as many empty levels that are spread over fewer than ten atoms.", "run_times": ["r²SCAN and HSE06 on the channel's crystal (8 atoms): 8 s on 16 vCPUs (Intel Xeon).", "melt, quench and vibrations of the glass with PET-MAD, 6 runs (102 atoms): 1,821 to 2,378 s each on 4 vCPUs (AMD EPYC).", "r²SCAN relaxation of the glass in the DFT code, 6 runs (102 atoms): 200 to 579 s each on 16 vCPUs (AMD EPYC, Intel Xeon).", "levels of the glass in the DFT code, once with HSE06 and twice with dielectric-dependent PBE0, 6 runs (102 atoms): 327 to 630 s each on 16 vCPUs (AMD EPYC, Intel Xeon).", "melt and quench of the insulator on the channel with PET-MAD, 10 runs (272 atoms): 555 to 1,531 s each on 16 vCPUs (AMD EPYC, Intel Xeon).", "r²SCAN relaxation of the stack in the DFT code, 10 runs (368 atoms): 275 to 807 s each on 16 vCPUs (AMD EPYC, Intel Xeon)."]}